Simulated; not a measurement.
{"formula": "Mg4PdPt2", "space_group": "R-3m", "property": "orbital make-up of the electronic states", "method": {"name": "r²SCAN, with Löwdin's projections of the states", "program": "our DFT code", "known_error": "In our tests on 61 crystals, our DFT code and VASP agreed within 0.05 eV on a centre and 1 point on a share nine times in ten, but another choice of orbitals often changes a share by 10 to 60% of itself, and typically moves a centre by 0.1 eV, or by 0.3 for an early metal's d and 0.7 for a metal's p."}, "notes": ["Our DFT code projects the states on free atoms' orbitals, made orthogonal by Löwdin's method, and our own script averages over energy, so counts and shares are approximate.", "A shell's centre is the mean energy of the middle 80% of its filled states, over all its element's atoms, and its marks are the means around their 10% and 90% points. Its count includes its share of the bonds, so a formally empty shell has one too.", "Energies are from the Fermi level, and states are counted down to −12 eV. A shell may have gaps between its marks, so its centre is a mean and needn't be a level. Weight in a distant band can pull a mark far out, and the centre too.", "Densities of states are of both spins, and are converged to about 5%, except beside narrow peaks and in dips. Those at the Fermi level are averaged over about 0.1 eV, so beside a steep edge they take in its tail.", "These states are calculated without spin–orbit coupling, which would split Pt 5d."], "caution": "Some of these results are doubtful; see the notes after them.", "values": {"filled_shells": {"Pd 4d": {"electrons_per_atom": 9.6, "centre_eV": -2.99, "lower_mark_eV": -4.5, "upper_mark_eV": -1.7}, "Pt 5d": {"electrons_per_atom": 9.5, "centre_eV": -3.17, "lower_mark_eV": -4.3, "upper_mark_eV": -2.0}}, "states_at_the_fermi_level_per_eV_per_atom": 0.3, "mean_states_per_eV_per_atom_in_ranges_from_the_fermi_level": {"−1.5 to 0 eV": 0.3, "−0.3 to 0 eV": 0.3, "0 to 0.3 eV": 0.3, "0 to 1.5 eV": 0.29}, "shares_at_the_fermi_level_percent": {"Pt 5d": 11, "Pd 4d": 6, "the rest": 82}, "states_at_the_fermi_level_per_eV_per_atom_of_its_element": {"Pd 4d": 0.13, "Pt 5d": 0.12}}, "structure": {"cell": {"a": 4.453, "c": 21.351}, "sites": [["Mg", "6c", 0, 0, 0.1286], ["Mg", "6c", 0, 0, 0.3814], ["Pd", "3a", 0, 0, 0], ["Pt", "6c", 0, 0, 0.254]], "relaxed_in": "r²SCAN", "starting_structure": "a calculated one from the Alexandria database"}, "ground_state": {"method": "r²SCAN", "program": "our DFT code", "energy_above_hull_meV_per_atom": 20, "magnetic_order": "none"}, "notes_on_the_results": {"notes": ["Within 1.5 eV of the Fermi level the density of states, per eV and atom and averaged over about 0.1 eV, is highest (0.48) at the lower end of that range. Within 1.5 eV of the Fermi level it is lowest (0.23) at +1.25 eV.", "The rest of the states lies in shells that aren't named, such as most elements' outer s, or in no orbital, as between the atoms. At the Fermi level it is so large that the named shells are a poor description. Most metals' empty p shells aren't projected on, so their neighbours' counts and shares take in part of that weight."]}, "run_times": {"this_property": ["Our DFT code, r²SCAN single point with density of states (7 atoms, 9×9×9 k-mesh, 17×17×17 k-mesh for the density of states): 15 s on 16 vCPUs (AMD EPYC)."]}}